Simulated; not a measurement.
{"material": "Co(0001) on ZnF₂(110) (rutile structure)", "family": "metal films on oxides and halides", "design": {"metal": "Co(0001)", "substrate": "ZnF2(110)"}, "interface": "Co(0001) on ZnF₂(110) (rutile structure)", "metal_structure": "hcp", "model": "A clean film on a clean face, at 0 K. It is strained to a common cell with at least six of its atoms to a layer, and never to a smaller one or a multiple of that, even where the two lattices match, so it usually meets the face at many different sites. The work of adhesion is the work to part them, or twice the metal's surface energy if that is less. The contact angle follows from it by the Young–Dupré equation.", "method": "r²SCAN+rVV10 with PAW at 450 eV, in the DFT code. The learned potential PET-MAD searched for the face's reconstruction and the film's placing, and DFT relaxed the lowest that it found, with the ceramic's lower half held and the film's outer layers rigid. There is no dipole correction. Each material's crystal and surface energy, and an insulator's band edges, were calculated once beforehand, and aren't among this design's timed runs.", "check_against_measurements": {"summary": "The work of adhesion was compared with published wetting, mostly read at second hand (Harding 1970, Ogino 1973, Li 1992, Gladkikh 2015, and others). Nearly all is of liquid drops, whose works were divided by 0.78, the median ratio of the liquids' measured tensions to the calculated surface energies. On 46 pairs, changes were 0.73 J/m² off, against 0.84 for predicting none, but changes of substrate alone were no better than predicting none, and Fe, Co and Ni on silica came out about 1 J/m² too low. So the least change is supported only for a change of metal. A single contact angle, fitted to all pairs, does better, at 0.60. Pairs that reacted in the laboratory were left out, though some are allowed here, such as Ti on MgO. The angle was not scored, and the height and the barrier are unchecked. Three pairs that were found later, on Y₂O₃ and BaTiO₃, were missed by 0.4 to 0.6 J/m², and leave those figures nearly as they are. Only 16 of the listed crystals were compared, so the rest are unchecked, as are films of Sb, Bi and compounds.", "properties": {"work of adhesion": {"bar": "missed, with an error in a change of 0.73 J/m² where at most 0.45 was allowed, and 73% of signs right where 80% were needed", "least_change_taken_as_resolved": "0.8 J/m²"}}, "failed": {"a work of adhesion's change between two substrates": "an error in a change of 0.68 J/m², against a bar of 0.45 and 0.60 for predicting no change"}}, "warnings": ["The pair was screened for reactions by a potential with no spin, which can miss this metal's."], "work_of_adhesion_J_per_m2": 0.8, "work_to_part_J_per_m2": 0.8, "work_to_part_before_sides_relax_J_per_m2": 1.19, "work_to_part_by_PET_MAD_J_per_m2": 0.67, "given_back_as_sides_relax_J_per_m2": {"film": 0.03, "ceramic": 0.36}, "contact_angle_degrees": 133, "metal_surface_energy_J_per_m2": 2.55, "ceramic_surface_energy_mean_of_both_faces_J_per_m2": 0.74, "first_layer_above_highest_ceramic_atom_angstrom": 1.88, "first_layer_to_nearest_ceramic_atom": {"Co–F": {"least_angstrom": 1.99, "mean_angstrom": 2.73, "film_atoms": 15, "film_atoms_near_the_least": 4, "near_means_within_angstrom": 0.35}, "Co–Zn": {"least_angstrom": 3.04, "mean_angstrom": 3.27, "film_atoms": 15, "film_atoms_near_the_least": 12, "near_means_within_angstrom": 0.35}}, "in_the_top_angstrom_of_a_cell_of_the_bare_face": "1 F", "area_angstrom2": 82.6, "film_principal_strains": [0.0343, 0.0122], "angle_as_laid_between_film_shortest_in_plane_bond_and_face_shortest_repeat_degrees": 0.0, "k_mesh": [3, 3, 1], "electron_barrier_with_HSE06_edges_eV": 1.41, "ceramic_HSE06_gap_on_its_mesh_eV": 6.19, "barrier_range_over_the_middle_atoms_eV": 1.04, "barrier_definition": "The bulk's HSE06 conduction edge, lined up on the electrostatic potential at the slab's middle atoms, less the slab's r²SCAN+rVV10 Fermi level. The range is the span of those atoms' line-ups. That span is between single sites of a thin, relaxed slab, and isn't the mean's error. In 173 test designs the innermost atoms alone moved the mean by at most about 0.25 eV.", "bulk_HSE06_and_r2SCAN_edges_seconds_on_16_CPUs": 20, "crystals": ["ZnF₂ is indexed in P42/mnm, with a = 4.683 Å, c = 3.118 Å, as DFT relaxed it. It started from the Crystallography Open Database's entry 2103615, which PET-MAD relaxed first."], "structure_relaxed_by_PET_MAD": {"cell_angstrom": [[-6.623, 6.237, 0.0], [-6.623, -6.237, 0.0], [0.0, 0.0, 27.82]], "elements": ["F", "F", "F", "F", "F", "F", "F", "F", "F", "F", "F", "F", "Zn", "Zn", "Zn", "Zn", "Zn", "Zn", "Zn", "Zn", "F", "F", "F", "F", "F", "F", "F", "F", "F", "F", "F", "F", "F", "F", "F", "F", "Zn", "Zn", "Zn", "Zn", "Zn", "Zn", "Zn", "Zn", "F", "F", "F", "F", "F", "F", "F", "F", "F", "F", "F", "F", "F", "F", "F", "F", "Zn", "Zn", "Zn", "Zn", "Zn", "Zn", "Zn", "Zn", "F", "F", "F", "F", "Co", "Co", "Co", "Co", "Co", "Co", "Co", "Co", "Co", "Co", "Co", "Co", "Co", "Co", "Co", "Co", "Co", "Co", "Co", "Co", "Co", "Co", "Co", "Co", "Co", "Co", "Co", "Co", "Co", "Co", "Co", "Co", "Co", "Co", "Co", "Co", "Co", "Co", "Co", "Co", "Co", "Co", "Co", "Co", "Co", "Co", "Co", "Co", "Co", "Co", "Co", "Co", "Co", "Co", "Co", "Co", "Co", "Co", "Co", "Co"], "positions_angstrom": [[-3.312, 3.115, 5.5], [-3.312, -0.003, 5.5], [-9.934, -0.003, 5.5], [-9.934, 3.115, 5.5], [-5.395, 4.676, 6.632], [-5.395, 1.558, 6.632], [-5.395, -4.679, 6.632], [-5.395, -1.56, 6.632], [-7.851, -1.56, 6.632], [-7.851, -4.679, 6.632], [-7.851, 1.558, 6.632], [-7.851, 4.676, 6.632], [-6.623, -3.12, 6.827], [-6.623, 6.236, 6.827], [-6.623, -0.001, 6.827], [-6.623, 3.117, 6.827], [-9.934, -1.562, 6.641], [-3.312, 1.556, 6.641], [-9.934, 1.556, 6.641], [-3.312, -1.562, 6.641], [-3.311, 3.117, 8.071], [-3.311, -0.001, 8.071], [-9.934, -0.001, 8.071], [-9.934, 3.117, 8.071], [-6.623, -3.119, 8.789], [-0.0, -0.0, 8.789], [-6.623, -0.0, 8.789], [-6.623, 3.118, 8.789], [-8.628, -1.559, 10.085], [-2.005, 1.559, 10.085], [-8.628, 1.559, 10.085], [-2.005, -1.559, 10.085], [-11.24, -1.559, 10.085], [-4.617, 1.559, 10.085], [-11.24, 1.559, 10.085], [-4.617, -1.559, 10.085], [-3.311, 3.118, 10.085], [-3.311, 0.0, 10.085], [-9.934, 0.0, 10.085], [-3.311, -3.118, 10.085], [-6.623, -1.559, 10.085], [-6.623, -4.678, 10.085], [-6.623, 1.559, 10.085], [-6.623, 4.678, 10.085], [-6.612, -3.124, 11.488], [-6.611, 6.237, 11.486], [-6.632, -0.002, 11.485], [-6.63, 3.116, 11.487], [-3.306, 3.112, 12.076], [-3.305, -0.003, 12.071], [-9.93, 0.017, 12.112], [-3.309, -3.149, 12.097], [-5.31, 4.66, 13.484], [-5.34, 1.548, 13.487], [-5.288, -4.684, 13.522], [-5.325, -1.552, 13.494], [-7.914, -1.584, 13.485], [-7.892, -4.688, 13.498], [-7.937, 1.558, 13.516], [-7.904, 4.69, 13.495], [-6.604, -3.126, 13.53], [0.027, -0.007, 13.525], [-6.634, -0.009, 13.525], [-6.62, 3.116, 13.529], [-9.923, -1.577, 13.308], [-3.305, 1.549, 13.292], [-9.923, 1.554, 13.393], [-3.303, -1.556, 13.285], [-3.305, 3.049, 14.598], [-3.307, 0.018, 14.586], [-9.895, -0.114, 14.694], [-3.285, -3.014, 14.643], [-7.684, -2.302, 16.539], [-10.015, -0.989, 16.547], [-12.25, 0.196, 16.564], [-5.607, -1.064, 16.536], [-7.669, 0.188, 16.554], [-10.045, 1.429, 16.628], [-5.62, -3.559, 16.558], [-3.355, 0.171, 16.501], [-5.607, 1.44, 16.528], [-7.679, 2.678, 16.552], [-3.374, -2.378, 16.524], [-7.691, -4.798, 16.521], [-3.359, 2.73, 16.505], [-5.615, 3.939, 16.542], [-7.691, 5.173, 16.531], [-6.322, -2.298, 18.413], [-8.535, -1.06, 18.395], [-10.735, 0.179, 18.434], [-4.072, -1.063, 18.368], [-6.291, 0.19, 18.402], [-8.516, 1.433, 18.41], [-10.723, 2.692, 18.416], [-1.914, 0.19, 18.376], [-4.07, 1.44, 18.362], [-6.297, 2.68, 18.405], [-8.535, 3.93, 18.389], [-6.343, -4.798, 18.418], [-8.537, -3.555, 18.379], [-10.701, -2.296, 18.376], [-6.335, 5.171, 18.414], [-7.773, -2.306, 20.316], [-9.981, -1.058, 20.316], [-12.188, 0.189, 20.316], [-5.566, -1.058, 20.316], [-7.773, 0.189, 20.316], [-9.981, 1.436, 20.316], [-5.566, -3.553, 20.316], [-3.358, 0.189, 20.316], [-5.566, 1.436, 20.316], [-7.773, 2.684, 20.316], [-3.358, -2.306, 20.316], [-7.773, -4.801, 20.316], [-3.358, 2.684, 20.316], [-5.566, 3.931, 20.316], [-7.773, 5.178, 20.316], [-6.301, -2.306, 22.32], [-8.509, -1.059, 22.32], [-10.716, 0.189, 22.32], [-4.094, -1.059, 22.32], [-6.301, 0.189, 22.32], [-8.509, 1.436, 22.32], [-10.716, 2.684, 22.32], [-1.886, 0.189, 22.32], [-4.094, 1.436, 22.32], [-6.301, 2.684, 22.32], [-8.509, 3.931, 22.32], [-6.301, -4.801, 22.32], [-8.509, -3.553, 22.32], [-10.716, -2.306, 22.32], [-6.301, 5.178, 22.32]]}, "structure_relaxed_by_DFT": {"cell_angstrom": [[-6.623, 6.237, 0.0], [-6.623, -6.237, 0.0], [0.0, 0.0, 27.82]], "elements": ["F", "F", "F", "F", "F", "F", "F", "F", "F", "F", "F", "F", "Zn", "Zn", "Zn", "Zn", "Zn", "Zn", "Zn", "Zn", "F", "F", "F", "F", "F", "F", "F", "F", "F", "F", "F", "F", "F", "F", "F", "F", "Zn", "Zn", "Zn", "Zn", "Zn", "Zn", "Zn", "Zn", "F", "F", "F", "F", "F", "F", "F", "F", "F", "F", "F", "F", "F", "F", "F", "F", "Zn", "Zn", "Zn", "Zn", "Zn", "Zn", "Zn", "Zn", "F", "F", "F", "F", "Co", "Co", "Co", "Co", "Co", "Co", "Co", "Co", "Co", "Co", "Co", "Co", "Co", "Co", "Co", "Co", "Co", "Co", "Co", "Co", "Co", "Co", "Co", "Co", "Co", "Co", "Co", "Co", "Co", "Co", "Co", "Co", "Co", "Co", "Co", "Co", "Co", "Co", "Co", "Co", "Co", "Co", "Co", "Co", "Co", "Co", "Co", "Co", "Co", "Co", "Co", "Co", "Co", "Co", "Co", "Co", "Co", "Co", "Co", "Co"], "positions_angstrom": [[-3.312, 3.115, 5.5], [-3.312, -0.003, 5.5], [-9.934, -0.003, 5.5], [-9.934, 3.115, 5.5], [-5.395, 4.676, 6.632], [-5.395, 1.558, 6.632], [-5.395, -4.679, 6.632], [-5.395, -1.56, 6.632], [-7.851, -1.56, 6.632], [-7.851, -4.679, 6.632], [-7.851, 1.558, 6.632], [-7.851, 4.676, 6.632], [-6.623, -3.12, 6.827], [-6.623, 6.236, 6.827], [-6.623, -0.001, 6.827], [-6.623, 3.117, 6.827], [-9.934, -1.562, 6.641], [-3.312, 1.556, 6.641], [-9.934, 1.556, 6.641], [-3.312, -1.562, 6.641], [-3.311, 3.117, 8.071], [-3.311, -0.001, 8.071], [-9.934, -0.001, 8.071], [-9.934, 3.117, 8.071], [-6.623, -3.119, 8.789], [-0.0, -0.0, 8.789], [-6.623, -0.0, 8.789], [-6.623, 3.118, 8.789], [-8.628, -1.559, 10.085], [-2.005, 1.559, 10.085], [-8.628, 1.559, 10.085], [-2.005, -1.559, 10.085], [-11.24, -1.559, 10.085], [-4.617, 1.559, 10.085], [-11.24, 1.559, 10.085], [-4.617, -1.559, 10.085], [-3.311, 3.118, 10.085], [-3.311, 0.0, 10.085], [-9.934, 0.0, 10.085], [-3.311, -3.118, 10.085], [-6.623, -1.559, 10.085], [-6.623, -4.678, 10.085], [-6.623, 1.559, 10.085], [-6.623, 4.678, 10.085], [-6.623, -3.118, 11.435], [-6.621, 6.235, 11.45], [-6.626, 0.001, 11.445], [-6.626, 3.117, 11.436], [-3.294, 3.126, 12.037], [-3.292, -0.004, 12.032], [-9.915, 0.005, 12.065], [-3.29, -3.127, 12.052], [-5.311, 4.664, 13.426], [-5.326, 1.558, 13.428], [-5.3, -4.674, 13.422], [-5.319, -1.555, 13.423], [-7.91, -1.565, 13.459], [-7.892, -4.677, 13.46], [-7.92, 1.559, 13.455], [-7.901, 4.679, 13.459], [-6.603, -3.119, 13.564], [0.022, -0.002, 13.596], [-6.61, -0.001, 13.587], [-6.61, 3.115, 13.545], [-9.92, -1.563, 13.295], [-3.294, 1.558, 13.257], [-9.921, 1.561, 13.314], [-3.296, -1.555, 13.276], [-3.312, 3.08, 14.523], [-3.312, 0.019, 14.509], [-9.956, -0.031, 14.614], [-3.317, -3.074, 14.569], [-7.733, -2.3, 16.489], [-9.972, -1.0, 16.533], [-12.243, 0.198, 16.461], [-5.59, -1.077, 16.443], [-7.731, 0.192, 16.501], [-9.98, 1.424, 16.578], [-5.607, -3.567, 16.464], [-3.36, 0.17, 16.496], [-5.584, 1.444, 16.437], [-7.733, 2.682, 16.5], [-3.354, -2.368, 16.518], [-7.739, -4.796, 16.48], [-3.358, 2.733, 16.503], [-5.595, 3.958, 16.455], [-7.736, 5.177, 16.484], [-6.319, -2.299, 18.387], [-8.531, -1.062, 18.396], [-10.751, 0.186, 18.415], [-4.113, -1.056, 18.381], [-6.304, 0.193, 18.382], [-8.518, 1.44, 18.411], [-10.748, 2.693, 18.41], [-1.917, 0.193, 18.378], [-4.108, 1.44, 18.373], [-6.307, 2.683, 18.383], [-8.534, 3.939, 18.389], [-6.329, -4.798, 18.393], [-8.537, -3.553, 18.381], [-10.74, -2.304, 18.392], [-6.325, 5.178, 18.389], [-7.763, -2.303, 20.421], [-9.971, -1.056, 20.421], [-12.178, 0.192, 20.421], [-5.556, -1.056, 20.421], [-7.763, 0.192, 20.421], [-9.971, 1.439, 20.421], [-5.556, -3.55, 20.421], [-3.348, 0.192, 20.421], [-5.556, 1.439, 20.421], [-7.763, 2.686, 20.421], [-3.348, -2.303, 20.421], [-7.763, -4.798, 20.421], [-3.348, 2.686, 20.421], [-5.556, 3.934, 20.421], [-7.763, 5.181, 20.421], [-6.291, -2.303, 22.425], [-8.499, -1.056, 22.425], [-10.706, 0.192, 22.425], [-4.084, -1.056, 22.425], [-6.291, 0.192, 22.425], [-8.499, 1.439, 22.425], [-10.706, 2.686, 22.425], [-1.876, 0.192, 22.425], [-4.084, 1.439, 22.425], [-6.291, 2.686, 22.425], [-8.499, 3.934, 22.425], [-6.291, -4.798, 22.425], [-8.499, -3.55, 22.425], [-10.706, -2.303, 22.425], [-6.291, 5.181, 22.425]]}, "run_times": ["search of a film's placings with PET-MAD (132 atoms): 109 s on 16 vCPUs (AMD EPYC).", "r²SCAN+rVV10 relaxation of a slab (132 atoms): 496 s on 60 vCPUs (AMD EPYC).", "r²SCAN+rVV10 relaxation of a slab, 4 runs (60 to 72 atoms): 91 to 623 s each on 16 vCPUs (AMD EPYC, Intel Xeon).", "r²SCAN+rVV10 levels of a slab (132 atoms): 157 s on 60 vCPUs (AMD EPYC)."]}